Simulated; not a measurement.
{"formula": "TaPdAl", "space_group": "I4mm", "property": "optical response and colour of a metal", "method": {"name": "r²SCAN", "program": "dft", "known_error": "In our tests on 21 metals, its reflectance near 633 nm missed the measured one by 4 percentage points in the median, but by 19 to 28 in copper, TiN and AuAl₂, and in an earlier test by 38 in VN."}, "notes": ["The spectrum is that of independent particles, without local fields or spin–orbit coupling. The free electrons' damping isn't calculated, but taken as 0.1 eV. The transitions between bands are smeared by 0.1 eV, and their lifetimes, which would smooth peaks and dips, are left out.", "A reflectance is a flat surface's at normal incidence, and the colour is that of its mirror reflection in daylight. They and ε are means over polarisations. The film is free-standing and has that mean ε, and the sunlight is AM1.5G. The sphere is far smaller than the wavelength, and a value for a range is a mean over photon energy.", "The lowest plasmon is taken as the first energy at which ε₁ rises through zero with an ε₂ under 2, or under 5 if that zero is sharp. The strongest peak of energy loss can lie far higher. Over 8 eV ε₁ often grazes zero, so the plasmon can be many eV wide, and another zero could have counted. Its energy hasn't been tested against measurement."], "structure": {"cell": {"a": 2.88, "c": 11.15}, "sites": [["Ta", "2a", 0, 0, 0], ["Pd", "2a", 0, 0, 0.316], ["Al", "2a", 0, 0, 0.6726]], "relaxed_in": "r²SCAN", "starting_structure": "a calculated one from the Alexandria database"}, "values": {"unscreened_plasma_energy_of_free_electrons_eV": 4.13, "least_unscreened_plasma_energy_over_polarisations_eV": 3.72, "polarisation_of_plasmon_and_onset": "across c", "lowest_plasmon_eV": 17.86, "interband_onset_eV": 0.44, "reflectance_percent": {"450 nm": 50, "550 nm": 54, "633 nm": 52, "650 nm": 53}, "permittivity_at_633_nm": {"ε1": 3.6, "ε2": 21}, "interband_ε2": {"0.5 eV": 3.5, "0.75 eV": 28, "1 eV": 30, "1.25 eV": 39, "1.5 eV": 31, "2 eV": 21, "3 eV": 15, "5 eV": 12}, "colour_CIELAB": {"L*": 78, "a*": -1, "b*": 3, "C*": 4}, "sunlight_absorbed_by_an_opaque_piece_percent": 45, "daylight_through_a_10_nm_film_percent": 21, "width_of_hyperbolic_range_eV": 0.0, "absorption_of_a_small_sphere_in_water_um2_per_um3": {"400 to 700 nm": 13, "700 to 1350 nm": 3.9}, "mean_interband_ε2_from_800_to_2500_nm": 29}, "ground_state": {"method": "r²SCAN", "program": "dft", "energy_above_hull_meV_per_atom": 64, "magnetic_order": "none"}, "notes_on_the_results": {"notes": ["The free electrons' plasma energy is 4.13 eV (4.3 across c and 3.7 along c). The plasmon is given for light polarised across c, where the crystal conducts best. That polarisation's ε₁ first rises through zero at 0.56 eV, but with an ε₂ of 20 that is too damped to count as a plasmon. The lowest zero that is sharp, or has little loss, is the plasmon at 17.86 eV.", "Up to 8 eV, the mean ε₂ of the transitions between bands has a local peak of 39 at 1.2 eV. For light polarised across c, the ε₂ of the transitions between bands first reaches 1 at 0.44 eV. A clear window, in which it stays under 1 just above the plasmon, is looked for only where the plasmon lies under 5 eV.", "At 633 nm, depending on the polarisation, it reflects 53% across c and 50% along c, a contrast of 3 points.", "The absorption of a small sphere of it in water has no strong, clear peak between 0.5 and 5 eV, but rises to 45 μm² per μm³ by 5 eV. The sphere's plasmon needs ε₁ near −3.5 and a small ε₂.", "From 3.92 eV to 4.46 eV, ε₁ is negative for one polarisation and positive for another, and that is the widest of several such stretches. But to count as hyperbolic it has to be larger in size than ε₂ in both, and no such range is 0.05 eV wide. Within that stretch it comes nearest at 4.24 eV, where ε is −1.3 + 14i across c and 2.2 + 13i along c."]}, "run_times": {"this_property": ["r²SCAN single point with independent-particle optics (3 atoms, 1,600 k-points, 43 bands, k·p interpolation between the k-points): 38 s on 4 vCPUs (AMD EPYC)."]}}